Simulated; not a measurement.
{"property": "segregation of a dopant, solute or vacancy to a planar fault", "host": "Cu", "host_structure": "fcc", "fault": "extrinsic stacking fault on (1 1 1)", "guest": "Bi on a site of Cu", "series": ["Guests on sites of Cu at the extrinsic stacking fault on (1 1 1) in fcc Cu"], "definition": "A segregation energy is that of the cell with the guest at a site, less that with it at the reference, 12.4 Å from the fault's middle. A negative one means that the fault binds the guest.", "method": "r²SCAN, with plane waves and PAW, in a fixed periodic cell of 156 sites, in which the faults lie 27 Å apart and the guest 8.8 Å from its images. The learned potential PET-MAD, which knows no charge, relaxed 15 starts, with the guest or its neighbours pushed off each site. r²SCAN relaxed every atom, from each ideal site, keeping each start's symmetry. The plane waves faded out smoothly about a cutoff of 450 eV, with Gaussian smearing of 0.2 eV, and energies are taken to zero width. It was relaxed on 4×4×1 k-points, and its energy is on 7×7×2. The DFT code's search for lower electronic states ran on each final structure, on the coarser mesh, and included magnetic ones. PBEsol and RPBE repeated the main sites as single points on r²SCAN's structures, at 360 and 360 eV. The structures were scaled by 0.997 for PBEsol and 1.027 for RPBE, which brings the pure host to that functional's own volume. There is no spin–orbit coupling, and no vibration or temperature. Neighbours are listed out to 3.08 Å, or to 1.22 times the nearest one's distance if that is more.", "known_errors": "No segregation energy has been checked directly. The changes that they imply in an intrinsic fault's energy missed their check against four measured alloys of Cu and Ag, with 5 to 10% of solute: all fell, as measured, but the median error was 75% (8 mJ/m²), and the three of Cu fell too far. Wider or longer cells, or denser k-meshes, moved the energies of ten substitutional solutes in nonmagnetic elemental metals by 0.005 eV (5%) on average, and at most by 0.02. Larger cells weren't tried in compounds. A search with three times the starts and no symmetry changed one of 13 cases drawn at random, none of them an interstitial, by over 0.01 eV. That was Ni in TiN, by 0.06, which can leave its site in several directions. A metal's expansion is an estimate, corrected by the finer mesh's stress and a guessed stiffness, and can differ by 0.05 Å from its relaxed structure's.", "segregation_energy_on_the_site_nearest_the_fault's_middle_eV": {"r2SCAN": -0.126, "PBEsol": -0.135, "RPBE": -0.091}, "agreement": "The methods agree on the sign. They span 0.044, or 38% of their mean size.", "sites": [{"height_ang": 0.0, "segregation_energy_eV": {"r2SCAN": -0.126, "PBEsol": -0.135, "RPBE": -0.091}, "r2SCAN": {"without_the_guest": {"stacking": "cubic", "neighbours_ang": "12 Cu at 2.529", "bader_charge_e": 0.0}, "neighbours_ang": "6 Cu at 2.643, 6 Cu at 2.679", "move_off_the_site_ang": 0.0, "bader_charge_e": 0.14, "segregation_on_the_coarser_mesh_eV": -0.105}}, {"height_ang": -2.07, "segregation_energy_eV": {"r2SCAN": -0.091, "PBEsol": -0.093, "RPBE": -0.068}, "r2SCAN": {"without_the_guest": {"stacking": "hexagonal", "neighbours_ang": "12 Cu at 2.530", "bader_charge_e": 0.0}, "neighbours_ang": "6 Cu at 2.644, 6 Cu at 2.682", "move_off_the_site_ang": 0.0, "bader_charge_e": 0.14, "segregation_on_the_coarser_mesh_eV": -0.069}}, {"height_ang": -4.14, "segregation_energy_eV": {"r2SCAN": -0.067}, "r2SCAN": {"without_the_guest": {"stacking": "cubic", "neighbours_ang": "9 Cu at 2.528, 3 Cu at 2.532", "bader_charge_e": 0.0}, "neighbours_ang": "6 Cu at 2.643, 6 Cu at 2.681", "move_off_the_site_ang": 0.0, "bader_charge_e": 0.14, "segregation_on_the_coarser_mesh_eV": -0.053}}, {"height_ang": -10.33, "segregation_energy_eV": {"r2SCAN": 0.0}, "r2SCAN": {"without_the_guest": {"stacking": "cubic", "neighbours_ang": "12 Cu at 2.528", "bader_charge_e": 0.0}, "neighbours_ang": "6 Cu at 2.644, 6 Cu at 2.683", "move_off_the_site_ang": 0.0, "bader_charge_e": 0.14, "segregation_on_the_coarser_mesh_eV": 0.001}}, {"height_ang": -12.39, "role": "the reference", "stands_at_eV": 0.0, "r2SCAN": {"without_the_guest": {"stacking": "cubic", "neighbours_ang": "12 Cu at 2.528", "bader_charge_e": 0.0}, "neighbours_ang": "6 Cu at 2.644, 6 Cu at 2.683", "move_off_the_site_ang": 0.0, "bader_charge_e": 0.14}}], "change_in_the_fault's_energy_for_each_percent_of_those_sites_mJ_per_m2": {"about": "It's an estimate for dilute guests spread at random, with no segregation. One part sums the energies on the 5 atomic planes of Cu nearest the fault, and is uncertain by about 0.7, from the reference alone. The other is from the fault's own stress, as each per cent changes the lattice by +0.477%, taken as alike along all axes.", "r2SCAN": -11.3, "its_parts": {"from_the_sites": -12.8, "from_the_lattice": 1.5}}, "relaxation_volume_at_the_reference_from_the_cell's_pressure_r2SCAN_ang3": 16.4, "clean_fault_r2SCAN": {"energy_mJ_per_m2": 52.7, "expansion_along_the_normal_ang": 0.01, "volume_for_each_site_ang3": 11.43}, "perfect_crystal_r2SCAN": {"space_group": "Fm-3m (225)", "unstrained_cell_to_which_the_indices_refer": {"a_ang": 3.576, "b_ang": 3.576, "c_ang": 3.576, "alpha": 90.0, "beta": 90.0, "gamma": 90.0}, "bulk_modulus_at_fixed_shape_and_sites_GPa": 162}, "structures_r2SCAN": {"about": "The atoms are those nearest the guest, in Å from it, with z along the fault's normal.", "cell_ang": [[7.585, -4.379, 0.0], [0.0, 8.759, 0.0], [0.0, 0.0, 26.848]], "at_a_height_of_0.0_ang": ["Bi 0.000 0.000 0.000", "Cu 1.321 2.289 0.000", "Cu 2.643 0.000 0.000", "Cu -1.321 -2.289 0.000", "Cu 1.321 -2.289 0.000", "Cu -2.643 0.000 0.000", "Cu -1.321 2.289 0.000", "Cu -1.325 -0.765 -2.199", "Cu 0.000 1.530 -2.199", "Cu -1.325 0.765 2.199", "Cu 1.325 -0.765 -2.199", "Cu 0.000 -1.530 2.199", "Cu 1.325 0.765 2.199", "Cu -2.529 -1.460 2.102", "Cu 2.529 1.460 -2.102", "Cu 2.529 -1.460 2.102", "Cu 0.000 -2.920 -2.102", "Cu 0.000 2.920 2.102", "Cu -2.529 1.460 -2.102", "Cu 0.000 0.000 -4.194", "Cu 0.000 0.000 4.194", "Cu 3.793 2.190 0.000", "Cu 0.000 4.379 0.000", "Cu 3.793 -2.190 0.000", "Cu -1.266 3.670 -2.098", "Cu -2.545 2.931 2.098", "Cu 2.545 -2.931 -2.098", "Cu 1.266 -3.670 2.098"], "at_the_reference": ["Bi 0.000 0.000 0.000", "Cu 1.322 2.289 0.000", "Cu 2.644 0.000 0.000", "Cu -1.322 -2.289 0.000", "Cu 1.322 -2.289 0.000", "Cu -2.644 0.000 0.000", "Cu -1.322 2.289 0.000", "Cu 1.326 0.766 -2.204", "Cu -1.326 -0.766 2.204", "Cu 1.326 -0.766 2.204", "Cu 0.000 -1.531 -2.204", "Cu 0.000 1.531 2.204", "Cu -1.326 0.766 -2.204", "Cu 2.525 1.458 2.097", "Cu -2.525 -1.458 -2.097", "Cu 0.000 -2.916 2.097", "Cu 2.525 -1.458 -2.097", "Cu -2.525 1.458 2.097", "Cu 0.000 2.916 -2.097", "Cu 3.793 2.190 0.000", "Cu 0.000 -4.379 0.000", "Cu -3.793 2.190 0.000", "Cu 2.550 -2.930 2.095", "Cu 1.263 -3.673 -2.095", "Cu -1.263 3.673 2.095", "Cu -2.550 2.930 -2.095", "Cu 1.266 0.731 4.198", "Cu -1.266 -0.731 -4.199", "Cu 0.000 -1.462 4.198", "Cu 1.266 -0.731 -4.199"]}, "run_times": ["r²SCAN relaxation of the perfect crystal, in the DFT code (1 atoms): 12 s on 8 vCPUs (AMD EPYC).", "r²SCAN relaxation of a fault, with single points of it and of the perfect crystal, in the DFT code (13 atoms): 270 s on 16 vCPUs (AMD EPYC).", "a search of a guest's sites and forms on the learned potential PET-MAD (156 atoms): 54 s on 16 vCPUs (Intel Xeon).", "r²SCAN runs of the wide cell without a guest, in the DFT code, 2 runs (156 atoms): 61 to 492 s each on 16 vCPUs (AMD EPYC, Intel Xeon).", "r²SCAN relaxation and single point of a guest at one site, in the DFT code, 5 runs (156 atoms): 1,005 to 3,866 s each on 16 vCPUs (AMD EPYC, Intel Xeon, Intel Xeon 6975P-C).", "PBEsol search for the perfect crystal's volume, in the DFT code (1 atoms): 4 s on 8 vCPUs (AMD EPYC).", "PBEsol single points on r²SCAN's structures, in the DFT code, 3 runs (156 atoms): 532 to 1,402 s each on 16 vCPUs (AMD EPYC, AMD EPYC 9755, Intel Xeon).", "RPBE search for the perfect crystal's volume, in the DFT code (1 atoms): 6 s on 8 vCPUs (AMD EPYC).", "RPBE single points on r²SCAN's structures, in the DFT code, 3 runs (156 atoms): 287 to 373 s each on 16 vCPUs (AMD EPYC, AMD EPYC 9R45)."]}